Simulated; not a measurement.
{"formula": "BiGaTeO6", "space_group": "P312", "property": "point defect", "of": {"defect": "Si on Ga's site"}, "method": {"name": "HSE06 supercell at one k-point, with the atoms held where r²SCAN left them after a search in PBEsol, and corrected for its size", "program": "VASP 6.6.1, with our DFT code for the band gap and the permittivities, and pydefect 0.10.1 for the correction", "known_error": "Twenty donors' levels were 0.13 eV from measured ones on average, but the eight deeper than 0.1 eV were 0.3 off and the worst 1.2."}, "notes": ["Charges from +1 to −1 were calculated, in a supercell of 72 atoms whose images lie 10.0 Å apart. There, at one mean-value k-point, away from Γ, VASP relaxed ten defect structures with PBEsol, and then, with r²SCAN, the best at each charge that the defect held. A relaxation stops, often at its first step in the second functional, once it is predicted to gain under 4 meV more in the first or 8 meV in the second, and that gain is counted. One that runs out of steps may have up to 50 meV left. The size correction (after Kumagai and Oba) uses a static permittivity of 22 to 29 by axis.", "Only the nearest neighbours are listed, so longer bonds may be left out.", "In such a compound of Bi, HSE06's gap may be too wide as well as too narrow, and the levels' depths err with it.", "The remaining notes are on the crystal's structure and ground state.", "With spin–orbit coupling a gap in r²SCAN is usually too narrow, so it needn't be nearer the real one than the gap without."], "caution": "Some of these results are doubtful; see the notes after them.", "values": {"host_band_gap_eV": 3.58, "stable_charges": null, "transition_levels": [{"charges": "+1/-1", "above_valence_band_eV": null, "below_conduction_band_eV": null}]}, "structure": {"cell": {"a": 5.163, "c": 5.01}, "sites": [["Bi", "1a", 0, 0, 0], ["Ga", "1d", "1/3", "2/3", 0.5], ["Te", "1f", "2/3", "1/3", 0.5], ["O", "6l", 0.3741, 0.0073, 0.2854]], "relaxed_in": "r²SCAN", "starting_structure": "a calculated one from the Open Quantum Materials Database"}, "ground_state": {"method": "r²SCAN", "program": "our DFT code", "energy_above_hull_meV_per_atom": 0, "magnetic_order": "none"}, "notes_on_the_results": {"notes": ["VASP then ran HSE06 on two of the defect's structures and on the perfect cell, with the atoms held. Those are the states that were stable in r²SCAN or might become so, and the hybrid hasn't tested any other charge. The valence-band top is the perfect cell's highest level, moved by r²SCAN's step from its k-point to the true top, and the gap of 3.6 eV is HSE06's by our DFT code. These values leave out spin–orbit coupling, which narrows the ground state's gap by 0.53 eV.", "The study in r²SCAN has these doubts. At a charge of −1, but for the move of the conduction-band bottom to HSE06's, electrons are bound hardly more deeply than in the perfect crystal, if at all, and may lie on the host. So that charge isn't counted. Whether a charge more negative than 0 is stable isn't known, since that turns on an energy that this method can't give. The hybrid ran only on its structures, so a level beside a charge of −1 isn't settled here either.", "As the Fermi level rises through the gap, the defect's charge seems to go from +1 to −1. (+1/−1) isn't settled: at a charge of 0, the search for a trapped electron found only one that has at most a quarter of its orbital on any one atom, and whose depth this method can't give. Such a carrier can still be a small polaron that one atom shares with its neighbours. By r²SCAN or r²SCAN+rVV10, with the self-interaction taken out, most that we examined had over two thirds of their orbital on seven atoms. Whatever that state's energy, the charges +1 and −1 cross 2.70 eV above the valence-band top and 0.88 eV below the conduction-band bottom, so the donor level is at least that deep. The charge of −1 may not be stable at all, since the state at a charge of 0 may lie lower.", "Counting from the valence-band top, the study from r²SCAN's energies, in the same gap, has (+1/−1) unsettled at 2.72 eV. Not all of that study's levels are settled.", "At a charge of +1, it has 6 O at 1.81 Å, where Ga had 6 O at 1.98 Å. At a charge of −1, it has 6 O at 1.74 to 1.85 Å, where Ga had 6 O at 1.98 Å.", "The remaining notes are on the crystal's structure and ground state.", "Without spin–orbit coupling, a wide gap in r²SCAN of an oxide of Bi is typically within about 10% of the measured edge of absorption."]}, "run_times": {"this_property": ["Our DFT code, r²SCAN single point (9 atoms, 96 k-points): 7 s on 4 vCPUs (AMD EPYC).", "Our DFT code, HSE06 single point with band energies (9 atoms, 96 k-points, bands at 3 k-points): 39 s on 16 vCPUs (AMD EPYC).", "Our DFT code, r²SCAN single point with band energies (9 atoms, 6×6×6 k-mesh, bands at 4 k-points): 10 s on 4 vCPUs (AMD EPYC).", "Our DFT code, r²SCAN DFPT Γ-point phonons, permittivity and Born charges with their ground state (9 atoms, 96 k-points, further k-points of its own for the field's response): 17 s on 16 vCPUs (AMD EPYC).", "pydefect, finite-size charge corrections, 15 runs: 2 to 3 s each on 4 vCPUs, summing to 34 s.", "Its runs, timed or not, include those on the perfect crystal, and the semilocal search for the defect's structures."]}}